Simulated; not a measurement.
{"formula": "Ag3SbSe4", "space_group": "Pmn2_1", "property": "point defect", "of": {"defect": "Sb on Se's site", "site": ["Se", "4b", 0.2454, 0.6238, 0.5025]}, "method": {"name": "r²SCAN+rVV10 supercell at one k-point, searched from several starting structures in PBEsol, corrected for its size, and set against HSE06's band edges", "program": "VASP 6.6.1, with our DFT code for the band edges and the permittivity, and pydefect 0.10.1 for the correction"}, "notes": ["Charges from +1 to −1 were calculated, in a supercell of 48 atoms whose images lie 10.2 Å apart. There, at one mean-value k-point, away from Γ, VASP relaxed eleven defect structures with PBEsol, and then, with r²SCAN+rVV10, the best at each charge that the defect held. A relaxation stops, often at its first step in the second functional, once it is predicted to gain under 4 meV more in the first or 8 meV in the second, and that gain is counted. One that runs out of steps may have up to 50 meV left. The size correction (after Kumagai and Oba) uses a static permittivity of 11.6 to 12.3 by axis, from our DFT code's perturbation theory with r²SCAN. That functional gives this crystal a direct gap of only 0.37 eV, so the permittivity is a rough one, from a coarse k-mesh that avoids the points of high symmetry.", "Only the nearest neighbours are listed, so longer bonds may be left out.", "The remaining notes are on the crystal's structure and ground state.", "r²SCAN+rVV10 puts Cu's and Ag's filled d levels too high, so such a compound's gap is typically 0.6 to 1.1 eV too narrow, and can close."], "caution": "Some of these results are doubtful; see the notes after them.", "values": {"host_band_gap_eV": 0.88, "stable_charges": [1, -1], "transition_levels": [{"charges": "+1/-1", "above_valence_band_eV": 0.36, "below_conduction_band_eV": 0.51}], "formation_energy_with_fermi_level_at_valence_band_top_eV": {"+1": 1.22, "-1": 1.95}, "formation_energy_with_fermi_level_in_mid_gap_eV": 1.51, "growth_for_these_energies": {"favours_the_defect": "most", "chemical_potentials_from_elements_at_0_K_eV": {"Sb": -0.66, "Se": -0.05}, "in_equilibrium_with": ["the phases into which the crystal would decompose, in its place", "solid AgSe₂ (structure by analogy)", "solid Ag₂Se from the Materials Project", "solid AgSbSe₂ (structure by analogy)"]}}, "structure": {"cell": {"a": 8.137, "b": 7.531, "c": 6.805}, "sites": [["Ag", "2a", 0, 0.1641, 0], ["Ag", "4b", 0.203, 0.2804, 0.3669], ["Sb", "2a", 0, 0.8039, 0.3981], ["Se", "2a", 0, 0.0964, 0.5783], ["Se", "2a", 0, 0.8192, 0.0285], ["Se", "4b", 0.2454, 0.6238, 0.5025]], "relaxed_in": "r²SCAN+rVV10", "starting_structure": "a guess, made by putting other elements into another crystal's structure, and relaxing or resizing it with learned potentials"}, "ground_state": {"method": "r²SCAN+rVV10", "program": "our DFT code", "energy_above_hull_meV_per_atom": 46, "magnetic_order": "none"}, "notes_on_the_results": {"notes": ["Aligned by the mean electrostatic potential, HSE06's valence-band top lies 0.34 eV below r²SCAN+rVV10's, and its conduction-band bottom 0.21 eV above r²SCAN+rVV10's, whose gap is 0.32 eV with the supercell's settings. These values leave out spin–orbit coupling, which hardly changes the ground state's gap. Unless it is said below, a deep level stays put while those edges move, so its depth changes by that edge's shift.", "The level (+1/−1) takes more than one electron at once (negative U), and there the charge 0 lies 0.32 eV higher by a hydrogen-like estimate.", "At a charge of −1, it has 1 Se at 2.68 Å, 3 Ag at 2.69 to 2.87 Å and 1 Sb at 2.84 Å, where Se had 1 Sb at 2.52 Å and 3 Ag at 2.62 to 2.77 Å, and lies 0.5 Å off the site, and one Se atom has moved 1.0 Å towards the defect's site. At a charge of +1, it has 3 Ag at 2.74 to 2.89 Å, 2 Se at 3.00 to 3.04 Å and 1 Sb at 3.12 Å, where Se had 1 Sb at 2.52 Å and 3 Ag at 2.62 to 2.77 Å, and lies 1.0 Å off the site.", "These energies put the crystal 46 meV per atom above its competing phases of other formulas, so it is taken as level with them, which narrows the chemical potentials' range or fixes them.", "At a charge of −1 at least one starting structure didn't settle, or rearranged the whole cell, and is left out. It didn't settle on every site, so a lower one may have been missed.", "The remaining notes are on the crystal's structure and ground state.", "The crystal's relaxation moved far from the starting structure.", "The ground state's band edges weren't searched for again with spin–orbit coupling, so its gap with that may be too wide."], "on_the_method": {"known_error": "This sort of defect wasn't checked systematically, but donors' levels deeper than 0.1 eV were 0.4 eV from measured ones on average, and anion vacancies' 0.6 eV; formation energies were 0.5 eV off for Schottky and Frenkel pairs, nearly all in halides, and a like calculation of neutral oxygen vacancies was 0.8 eV off."}}, "run_times": {"this_property": ["Our DFT code, r²SCAN single point, 2 runs (16 atoms): 21 s (24 k-points) and 41 s (96 k-points) on 4 vCPUs (AMD EPYC).", "Our DFT code, r²SCAN single point with band energies (16 atoms, 54 k-points, bands at 63 k-points): 28 s on 16 vCPUs (AMD EPYC).", "Our DFT code, r²SCAN single point with band energies, 2 runs (16 atoms, 54 k-points): 34 s (bands at 9 k-points) and 35 s (bands at 7 k-points) on 4 vCPUs (AMD EPYC).", "Our DFT code, HSE06 single point with band energies (16 atoms, 36 k-points, bands at 2 k-points): 5.0 min on 16 vCPUs (AMD EPYC).", "Our DFT code, HSE06 single point (16 atoms, 36 k-points): 5.2 min on 16 vCPUs (AMD EPYC).", "Our DFT code, r²SCAN single point with band energies (16 atoms, 54 k-points, bands at 4 k-points): 24 s on 4 vCPUs (AMD EPYC).", "Our DFT code, r²SCAN DFPT permittivity and Born charges with their ground state (16 atoms, 24 k-points): 6.6 min on 16 vCPUs (AMD EPYC).", "Our DFT code, r²SCAN DFPT Γ-point phonons with their ground state (16 atoms, 24 k-points): 52 min on 16 vCPUs (AMD EPYC).", "pydefect, finite-size charge corrections, 10 runs: 2 to 3 s each on 4 vCPUs, summing to 29 s.", "Its runs, timed or not, include those on the perfect crystal, and any on an element, but not those behind its hull of competing phases."]}}